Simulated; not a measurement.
{"formula": "Ba2Mg3AuSn4", "space_group": "P-4m2", "property": "Mössbauer parameters", "of": {"nucleus": "197Au"}, "method": {"name": "r²SCAN", "program": "dft", "known_error": "Those of linear gold(I) were 11 to 38% too small, and those of square-planar gold(III) up to 1.9 mm/s off, most of all where the measured one is near zero."}, "notes": ["Spin–orbit coupling is left out, which can move the gradients at and beside Au and Sn. In our tests it moved some heavy elements' by next to nothing, and Bi's in Bi₂Se₃ by over half."], "caution": "Some of these results are doubtful; see the notes after them.", "values": {"sites": {"Au": {"isomer_shift_mm_per_s": null, "quadrupole_splitting_mm_per_s": -0.06}}}, "structure": {"cell": {"a": 4.845, "c": 12.045}, "sites": [["Ba", "2g", 0, 0.5, 0.2407], ["Mg", "1a", 0, 0, 0], ["Mg", "2g", 0, 0.5, 0.637], ["Au", "1b", 0.5, 0.5, 0], ["Sn", "1c", 0.5, 0.5, 0.5], ["Sn", "1d", 0, 0, 0.5], ["Sn", "2g", 0, 0.5, 0.8717]], "relaxed_in": "r²SCAN", "starting_structure": "a calculated one from the Alexandria database"}, "ground_state": {"method": "r²SCAN", "program": "dft", "energy_above_hull_meV_per_atom": 84, "magnetic_order": "none"}, "notes_on_the_results": {"notes": ["The parameters are for atoms at rest. Velocities are for the γ ray of 77.3 keV. The splitting has the sign of eQVzz, for the ground level's tabulated quadrupole moment Q of +547 mb (Stone, IAEA, INDC(NDS)-0833, 2021).", "At Au the isomer shift comes out as +1.57 mm/s.", "At Au, a coarser mesh of k-points changes the quadrupole splitting by 0.02 mm/s.", "So its gradient, in 10²¹ V/m², isn't given as a value: Vzz = −0.53 along c and η = 0.", "By Löwdin's projections in the DFT code, Au's d orbitals hold 9.70 electrons, and dxy + dx²−y² − (dxz + dyz)/2 − dz² is +0.02, with z along the axis of Vzz. These counts move charge from anions to cations, so they compare only between sites with like neighbours, and to about 0.03 electron. A positive imbalance makes Vzz more positive, but uneven p orbitals, which aren't counted, often outweigh it.", "The isomer shift is against a source in Pt, from the density at the nucleus by a straight line that is fitted to the measured shifts of 12 sites. It misses those by nearly a fifth of their range, so the shift isn't given as a value."]}, "run_times": {"this_property": ["r²SCAN single point with electric field gradients (10 atoms, 1,440 k-points): 87 s on 4 vCPUs (Intel Xeon).", "r²SCAN single point with electric field gradients on a coarser k-mesh as a check (10 atoms, 726 k-points): 1.8 min on 4 vCPUs (Intel Xeon).", "r²SCAN single point (10 atoms, 294 k-points): 36 s on 4 vCPUs (AMD EPYC).", "Together these used 15 vCPU-minutes."]}}